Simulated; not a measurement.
{"formula": "KSrPuBr6", "space_group": "P-31c", "property": "relaxed structure and formation energy", "method": {"name": "r²SCAN+rVV10", "program": "dft", "known_error": "On compounds of Pa to Cm in our tests, with or without rVV10, it missed over 50 measured formation enthalpies by 0.07 to 0.08 eV per atom and 147 volumes by 2.2% on average."}, "notes": ["A learned potential took the relaxation's first steps, and DFT finished it. No distortion of lower symmetry was looked for, except any that an order of spins or orbitals brings, so the crystal may be unstable against one.", "The values with spin–orbit coupling rest on a further run, with no atom moved and the spins started along c. All the others leave it out. With Pa to Cm we haven't tested the coupling's effect on the formation energy against measurement, and it can differ much between functionals and between programs.", "The hull is built from a list of measured and predicted phases of these elements, in the same method. Most of those were relaxed by a learned potential and then loosely by DFT, which in a few left the potential's cell as it was.", "In our tests the cohesive energies of Th to Cm missed by up to 1 eV per atom.", "The density takes Pu's mass number as 244.", "Our list of phases has no other structure of this formula, so none was compared.", "A partly filled 5f shell has several states in r²SCAN, and a calculation can end in one that is up to 0.1 eV per atom above the lowest, with another gap and another ranking of the magnetic orders.", "The moments on plutonium are the spins alone, without the orbital moment, which opposes the spin and is usually as large or larger. The real moments on plutonium, and their order, may be quite different, or they may vanish. With five 5f electrons plutonium's real moment is about 1 μB at most, and with six it is zero, so a larger spin here doesn't mean a larger real moment.", "Plutonium has no stable isotope, so this crystal is radioactive.", "With spin–orbit coupling a gap in r²SCAN+rVV10 is usually too narrow, so it needn't be nearer the real one than the gap without.", "r²SCAN+rVV10 can choose the wrong magnetic order, or give one to a crystal that really has none."], "caution": "Some of these results are doubtful; see the notes after them.", "structure": {"cell": {"a": 7.69, "c": 13.287}, "sites": [["K", "2b", 0, 0, 0], ["Sr", "2c", "1/3", "2/3", 0.25], ["Pu", "2d", "2/3", "1/3", 0.25], ["Br", "12i", 0.0156, 0.3684, 0.6273]], "relaxed_in": "r²SCAN+rVV10", "before_relaxation": {"source": "a calculated one from the Alexandria database", "space_group": "P-31c", "cell": {"a": 7.788, "c": 14.055}, "sites": [["K", "2b", 0, 0, 0], ["Sr", "2c", "1/3", "2/3", 0.25], ["Pu", "2d", "2/3", "1/3", 0.25], ["Br", "12i", 0.0174, 0.3702, 0.634]]}}, "values": {"formation_energy_eV_per_atom": -2.08, "energy_above_hull_meV_per_atom": 52, "cohesive_energy_eV_per_atom": 3.8, "band_gap_eV": 1.11, "gap_is_direct": true, "least_direct_gap_eV": 1.11, "density_g_per_cm3": 4.15, "volume_Å3_per_atom": 37.8, "magnetic_order": "ferromagnetic", "kind_of_order_is_decided_in_this_method": false, "net_moment_μB_per_formula_unit": 5.0, "formation_energy_with_spin_orbit_eV_per_atom": -2.065, "band_gap_with_spin_orbit_eV": 0.95, "dimensions_of_bonding": 3, "is_polar": false, "nearest_neighbours_Å": {"Pu–Br": 2.88, "Sr–Br": 3.03, "K–Br": 3.25}, "neighbours": {"K": "6 Br at 3.25 Å [KBr₆ octahedron, angles 85 to 95°]", "Sr": "6 Br at 3.03 Å [SrBr₆ octahedron, angles 80 to 94°]", "Pu": "6 Br at 2.88 Å [PuBr₆ octahedron, angles 85 to 93°]", "Br": "1 Pu at 2.88 Å, 1 Sr at 3.03 Å and 1 K at 3.25 Å"}, "lowest_mixture_of_other_formulas": [{"formula": "K2PuBr5", "space_group": "Pnma", "share_of_atoms": 0.444, "formation_energy_eV_per_atom": -2.012, "structure_is_by_analogy": true}, {"formula": "SrBr2", "space_group": "P4/n", "share_of_atoms": 0.333, "formation_energy_eV_per_atom": -2.424, "structure_is_from": "the Materials Project"}, {"formula": "PuBr3", "space_group": "C2/m", "share_of_atoms": 0.222, "formation_energy_eV_per_atom": -1.936, "structure_is_from": "the Materials Project"}], "energy_above_that_mixture_meV_per_atom": 52}, "notes_on_the_results": {"notes": ["Through its 6 Br, Sr shares edges with 3 Pu. Through its 6 Br, Pu shares edges with 3 Sr. That count leaves out K.", "The formation energy is relative to bcc K, fcc Sr (ferromagnetic in r²SCAN+rVV10, unlike the real metal; the moments lower that metal by about 8 meV per Sr atom), distorted δ-Pu (not its usual form, antiferromagnetic in r²SCAN+rVV10, unlike the real metal) and solid Br₂.", "The magnetic order is undecided, since the lowest states are too close to rank with confidence.", "A distortion to a lower symmetry strains the crystal by up to 0.4% and shifts atoms by up to 0.01 Å, which is averaged out in the structure that is given.", "The band gap is direct, at M. Both edges of the gap belong to the majority spin. The valence bands are as high at L, to within 0.01 eV. r²SCAN puts the filled 5f levels of plutonium too high and the empty ones too low, so the real gap may be much wider than r²SCAN's, as it was by 1.5 to 2 eV in our tests of three dioxides."]}, "run_times": {"relaxation_and_ground_state": ["The learned potential PET-OMat, first guess at the structure, which DFT may not use (18 atoms): 10 s on 4 vCPUs (Intel Xeon).", "r²SCAN+rVV10 single point (18 atoms, 18 k-points, spin-polarised): 3.0 min on 4 vCPUs (Intel Xeon).", "r²SCAN+rVV10 single point, 21 runs (spin-polarised): from 31 s (18 atoms, 48 k-points, light settings) to 8.4 min (18 atoms, 108 k-points) on 16 vCPUs (Intel Xeon), summing to 50 min.", "r²SCAN+rVV10 relaxation, 6 runs (spin-polarised): from 2.3 min (18 atoms, 75 k-points, 2 steps) to 21 min (36 atoms, 45 k-points, 2 steps) on 16 vCPUs (Intel Xeon), summing to 56 min.", "r²SCAN+rVV10 relaxation (36 atoms, 9 k-points, spin-polarised, 7 steps): 19 min on 32 vCPUs (Intel Xeon).", "r²SCAN+rVV10 relaxation, with its SCF unconverged (36 atoms, 9 k-points, spin-polarised): 6.4 min on 16 vCPUs (Intel Xeon).", "r²SCAN+rVV10 single point with band energies, 3 runs (18 atoms, spin-polarised): from 1.9 min (12 k-points, bands at 15 k-points) to 3.0 min (60 k-points, bands at 27 k-points) on 16 vCPUs (Intel Xeon), summing to 7.6 min.", "r²SCAN+rVV10+SOC single point with band energies, 2 runs (18 atoms, 12 k-points): 10 min (bands at 15 k-points) and 35 min (with a search for the band edges over many further k-points) on 16 vCPUs (Intel Xeon).", "Together these used 54 vCPU-hours."]}}